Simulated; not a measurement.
{"formula": "NaAmTiO4", "space_group": "P2_1/m", "property": "orbital make-up of the electronic states", "method": {"name": "r²SCAN, with Löwdin's projections of the states", "program": "our DFT code", "known_error": "In our tests on 61 crystals, our DFT code and VASP agreed within 0.05 eV on a centre and 1 point on a share nine times in ten, but another choice of orbitals often changes a share by 10 to 60% of itself, and typically moves a centre by 0.1 eV, or by 0.3 for an early metal's d and 0.7 for a metal's p."}, "notes": ["Our DFT code projects the states on free atoms' orbitals, made orthogonal by Löwdin's method, and our own script averages over energy, so counts and shares are approximate.", "A shell's centre is the mean energy of the middle 80% of its filled states, over all its element's atoms, and its marks are the means around their 10% and 90% points. Its count includes its share of the bonds, so a formally empty shell has one too.", "What a shell has below the lowest energy that is counted, as in the 2s bands of N, O and F, is left out, so its count can be short.", "Energies are from the Fermi level, and states are counted down to −12 eV. A shell may have gaps between its marks, so its centre is a mean and needn't be a level. Weight in a distant band can pull a mark far out, and the centre too.", "In reality the 5f states of Am are much changed by spin–orbit coupling and by correlation, which are left out, so their figures are only a rough guide.", "Densities of states are of both spins, and are converged to about 5%, except beside narrow peaks and in dips. Those at the Fermi level are averaged over about 0.1 eV, so beside a steep edge they take in its tail.", "The rest of the states lies in shells that aren't named, such as most elements' outer s, or in no orbital, as between the atoms. Most metals' empty p shells aren't projected on, so their neighbours' counts and shares take in part of that weight.", "The d shell of Am is wide enough to take in part of the neighbours' states, so its weight in the filled states and at the Fermi level can be too high.", "The remaining notes are on the crystal's structure and ground state.", "Nearly all the compounds of Am from which the hull is built are copies of like elements' compounds, so a missing competing phase is likelier than usual.", "A partly filled 5f shell has several states in r²SCAN, and a calculation can end in one that is up to 0.1 eV per atom above the lowest, with another gap and another ranking of the magnetic orders. An order of the 5f electrons can distort a crystal far more here than it really does: in our tests it strained a cubic one by 3.5%. In our tests against measurement, r²SCAN bound trivalent americium too weakly, by about 0.8 eV for each Am atom, and tetravalent by 0.4. So it can make americium divalent where it really isn't.", "The ground state's moments on americium are the spins alone, without the orbital moments that spin–orbit coupling brings. In trivalent americium, the usual kind, the orbital moment cancels the spin, so americium may really have no moment.", "r²SCAN puts the filled 5f levels of americium too high and the empty ones too low, which can close a gap, and then makes its magnetic order unreliable.", "Without a U, r²SCAN can turn an insulating oxide or halide with moments into a metal.", "r²SCAN can give a metal moments that are too large, or that the real one lacks, and can choose the wrong order."], "caution": "The crystal's structure or ground state is in some doubt; see the notes after the results.", "structure": {"cell": {"a": 7.449, "b": 3.731, "c": 12.915, "beta": 90.06}, "sites": [["Na", "2e", 0.1239, 0.25, 0.0813], ["Na", "2e", 0.627, 0.25, 0.0851], ["Am", "2e", 0.1246, 0.25, 0.3894], ["Am", "2e", 0.6255, 0.25, 0.3964], ["Ti", "2e", 0.1246, 0.25, 0.7708], ["Ti", "2e", 0.6245, 0.25, 0.7718], ["O", "2e", 0.1145, 0.25, 0.9056], ["O", "2e", 0.1407, 0.25, 0.5701], ["O", "2e", 0.3726, 0.25, 0.266], ["O", "2e", 0.3747, 0.25, 0.7433], ["O", "2e", 0.6072, 0.25, 0.5717], ["O", "2e", 0.6348, 0.25, 0.9071], ["O", "2e", 0.8743, 0.25, 0.7262], ["O", "2e", 0.8784, 0.25, 0.2667]], "relaxed_in": "r²SCAN", "starting_structure": "a guess, made by putting other elements into another crystal's structure, with its cell estimated from like compounds, by learned potentials and a fit to DFT's volumes"}, "values": {"filled_shells": {"Am 6d": {"electrons_per_atom": 1.2, "centre_eV": -4.47, "lower_mark_eV": -6.2, "upper_mark_eV": -2.5}, "Am 5f": {"electrons_per_atom": 6.2, "centre_eV": -0.98, "lower_mark_eV": -2.6, "upper_mark_eV": -0.4}, "Ti 3d": {"electrons_per_atom": 2.0, "centre_eV": -5.22, "lower_mark_eV": -6.3, "upper_mark_eV": -3.6}, "O 2p": {"electrons_per_atom": 4.9, "centre_eV": -4.18, "lower_mark_eV": -6.1, "upper_mark_eV": -2.8}}, "states_at_the_fermi_level_per_eV_per_atom": 0.14, "mean_states_per_eV_per_atom_in_ranges_from_the_fermi_level": {"−1.5 to 0 eV": 0.57, "−0.3 to 0 eV": 0.18, "0 to 0.3 eV": 0.29, "0 to 1.5 eV": 0.12}, "shares_at_the_fermi_level_percent": {"Am 5f": 83, "O 2p": 12, "Am 6d": 3, "Ti 3d": 1, "the rest": 2}, "states_at_the_fermi_level_per_eV_per_atom_of_its_element": {"Am 6d": 0.027, "Am 5f": 0.82, "Ti 3d": 0.008, "O 2p": 0.03}}, "ground_state": {"method": "r²SCAN", "program": "our DFT code", "energy_above_hull_meV_per_atom": 40, "magnetic_order": "ferromagnetic", "kind_of_order_is_decided_in_this_method": false}, "notes_on_the_results": {"notes": ["Within 1.5 eV of the Fermi level the density of states, per eV and atom and averaged over about 0.1 eV, is highest (1.12) at −1.20 eV. It stays above half of that from −1.38 to −1.07 eV. Unaveraged, it is under 0.002, as in a gap or a very light band, from about +0.63 to +0.88 eV.", "The remaining notes are on the crystal's structure and ground state.", "The crystal's relaxation began in space group P4/nmm with 14 atoms in the primitive cell, and didn't keep that symmetry.", "The magnetic order is undecided, since an order that lay near or below parallel spins in rougher runs has no final run on this structure.", "Spin–orbit coupling takes the ground state's density of states at the Fermi level from 0.14 to 0.21 per eV per atom."]}, "run_times": {"this_property": ["Our DFT code, r²SCAN single point with density of states (56 atoms, 90 k-points, 450-point k-mesh for the density of states, spin-polarised): 9.8 min on 16 vCPUs (AMD EPYC)."]}}